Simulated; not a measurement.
{"formula": "FeNi2CuN", "space_group": "P4/mmm", "property": "band gap", "method": {"name": "HSE06, without phonons or spin–orbit coupling", "program": "dft", "known_error": "In our tests HSE06 left no gap in two magnets that are measured to have one of about 1 eV or more."}, "notes": ["The calculation keeps the crystal's symmetry, so it could miss a gap that needs orbitals or charges to order, or atoms to pair.", "The remaining notes are on the crystal's structure and ground state.", "r²SCAN can give a metal moments that are too large, or that the real one lacks, and can choose the wrong order."], "caution": "The crystal's structure or ground state is in some doubt; see the notes after the results.", "values": {"band_gap_eV": 0.0}, "structure": {"cell": {"a": 3.726, "c": 3.762}, "sites": [["Fe", "1a", 0, 0, 0], ["Ni", "2e", 0, 0.5, 0.5], ["Cu", "1c", 0.5, 0.5, 0], ["N", "1b", 0, 0, 0.5]], "relaxed_in": "r²SCAN", "starting_structure": "a calculated one from the Alexandria database"}, "ground_state": {"method": "r²SCAN", "program": "dft", "energy_above_hull_meV_per_atom": 55, "band_gap_eV": 0.0, "magnetic_order": "antiferromagnetic", "kind_of_order_is_decided_in_this_method": false}, "notes_on_the_results": {"notes": ["The remaining notes are on the crystal's structure and ground state.", "The magnetic order is undecided, since the lowest states are too close to rank with confidence."]}, "run_times": {"this_property": ["HSE06 single point with band energies, 2 runs (10 atoms, 175 k-points, bands at 10 k-points, spin-polarised): 40 to 44 s each on 16 vCPUs (AMD EPYC).", "PBEsol+U single point, 2 runs (10 atoms, 36 k-points, spin-polarised): 7 to 10 s each on 4 vCPUs (AMD EPYC).", "PBEsol+U search for the lowest filling of the orbitals (10 atoms, 36 k-points, spin-polarised, light settings): 27 s on 4 vCPUs (AMD EPYC).", "Together these used 25 vCPU-minutes."]}}